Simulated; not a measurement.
{"material": "amorphous Al₂Si₂O₇ on 4H-SiC", "family": "amorphous insulators on GaN and silicon carbide", "design": {"channel": "4H-SiC", "host": "Al", "guest": "Si", "share": 0.5, "nitrogen": 0}, "what": "one cell of amorphous Al₂Si₂O₇", "formula": "Al22O77Si22", "method": "Quenched from the melt with the learned potential PET-MAD, which also gave the vibrations, and relaxed with its cell in r²SCAN (our DFT code). The gap with vibrations is from one snapshot, so its difference from the gap at rest is noisy. A gap is at Γ. It passes over one filled level for every 20 anions, and up to as many empty ones that are spread over fewer than ten atoms. The optical permittivity is from r²SCAN in VASP.", "check_against_measurements": {"summary": "Barriers for holes were compared with 18 photoemission values from three groups, mostly of simple oxides on GaN. A change of insulator within one group's values was 0.63 eV off, against 1.03 eV for predicting no change, but among the metal oxides alone it was hardly better than predicting no change. Barriers for electrons failed the same check (1.6 eV off, no better than no change), and oxynitrides, the interface's own dipole and the other properties are unchecked.", "properties": {"barrier for holes": {"bar": "missed, with an error in a change of 0.63 eV, where 0.5 was allowed and predicting no change gives 1.03", "least_change_taken_as_resolved": "0.65 eV"}}, "failed": {"barrier for electrons": "an error in a change of 1.63 eV, against a bar of 0.50 and 1.60 for predicting no change"}}, "known_limit": "Against 12 measured cases on GaN and SiC, ten of this method's conduction edges were within about 0.8 eV, as often high as low. MgO's was about 3 eV too low, and that of an oxide of Al and Ti 1.5 eV too high. So a change in the barrier for electrons between insulators was no better than predicting none.", "caveats": ["By our own rule, a cell is partly crystallised if its cations' strongest Bragg peak is over half a perfect crystal's. Glassy ones have 0.15 to 0.4 of it, and some lie between.", "The hybrid's gaps of these glasses can miss those of real films by about 2 eV either way. Silica's is 9.9 eV against a measured 8.9 (Afanas'ev and Stesmans, 2000), and MgO's barriers on GaN are 2.3 eV for holes and 0.1 for electrons, against a measured 1.2 and 2.8 (Supardan and colleagues, 2019)."], "quench_ps": 13.8, "partly_crystallised": false, "density_g_cm3": 2.3, "optical_permittivity_zz": 2.213, "gap_ev": {"r2scan": 5.0, "hse06": 6.114, "dielectric_dependent_pbe0": 8.943, "dielectric_dependent_pbe0_with_vibrations": 8.568}, "cations": {"Al": {"anions_around": 4.136, "median_bond_angstrom": 1.784}, "Si": {"anions_around": 4.0, "median_bond_angstrom": 1.619}}, "largest_force_left_ev_angstrom": 0.023, "structure_from_learned_potential": {"lattice_angstrom": [[12.064, 0.0, 0.0], [0.0, 12.064, 0.0], [0.0, 0.0, 12.064]], "sites_fractional": [["Al", 0.1233, 0.6887, 0.6663], ["Si", 0.7502, 0.2044, 0.6733], ["O", 0.7933, 0.378, 0.935], ["Al", 0.1111, 0.9117, 0.5949], ["O", 0.7039, 0.1139, 0.3345], ["O", 0.1656, 0.9319, 0.9525], ["O", 0.8296, 0.9307, 0.699], ["Si", 0.1667, 0.3867, 0.3566], ["Si", 0.1885, 0.8094, 0.0064], ["O", 0.9232, 0.9476, 0.2801], ["Si", 0.5663, 0.0255, 0.6111], ["O", 0.5492, 0.6743, 0.1881], ["Al", 0.8977, 0.8831, 0.4037], ["O", 0.6078, 0.91, 0.6668], ["O", 0.4046, 0.5551, 0.0742], ["O", 0.3097, 0.1257, 0.2104], ["Al", 0.04, 0.4772, 0.5778], ["O", 0.2025, 0.2159, 0.0178], ["O", 0.7113, 0.6197, 0.4866], ["Si", 0.9269, 0.0345, 0.1806], ["O", 0.8058, 0.0607, 0.1285], ["O", 0.1037, 0.8307, 0.7177], ["O", 0.2438, 0.9152, 0.3047], ["O", 0.0449, 0.1165, 0.906], ["O", 0.5709, 0.4454, 0.1729], ["Si", 0.5511, 0.5741, 0.8283], ["O", 0.1742, 0.7778, 0.5399], ["O", 0.216, 0.556, 0.8959], ["Al", 0.3576, 0.2097, 0.3315], ["O", 0.9862, 0.1489, 0.2133], ["O", 0.2176, 0.5109, 0.3524], ["Al", 0.074, 0.5928, 0.9089], ["Al", 0.9208, 0.0275, 0.7479], ["O", 0.3706, 0.0649, 0.3885], ["O", 0.1733, 0.8115, 0.1367], ["Al", 0.6744, 0.6431, 0.6182], ["O", 0.5921, 0.6785, 0.9049], ["O", 0.114, 0.3122, 0.8393], ["Si", 0.6263, 0.7998, 0.9556], ["Si", 0.1166, 0.1291, 0.5973], ["O", 0.4242, 0.5269, 0.2929], ["O", 0.8799, 0.3787, 0.1611], ["O", 0.4393, 0.062, 0.6224], ["Al", 0.3518, 0.9971, 0.5292], ["O", 0.8409, 0.5425, 0.3328], ["Al", 0.8258, 0.4116, 0.2902], ["O", 0.1863, 0.2257, 0.6576], ["Si", 0.1915, 0.3382, 0.7321], ["O", 0.6929, 0.8677, 0.8614], ["O", 0.1425, 0.4546, 0.6801], ["O", 0.6964, 0.7994, 0.0678], ["O", 0.9252, 0.3971, 0.599], ["O", 0.7839, 0.2292, 0.5428], ["Si", 0.2002, 0.7906, 0.2648], ["O", 0.2658, 0.6497, 0.6823], ["Al", 0.6793, 0.0707, 0.1859], ["O", 0.6459, 0.1207, 0.6599], ["O", 0.966, 0.9303, 0.8653], ["O", 0.0471, 0.6205, 0.5568], ["Al", 0.2906, 0.5283, 0.7651], ["Al", 0.3378, 0.6136, 0.9648], ["Al", 0.7554, 0.2332, 0.4031], ["Si", 0.4874, 0.5575, 0.1782], ["O", 0.5742, 0.5846, 0.6974], ["Si", 0.5825, 0.3317, 0.2413], ["Al", 0.3149, 0.7322, 0.5599], ["O", 0.5117, 0.8683, 0.9895], ["O", 0.9992, 0.9795, 0.0797], ["O", 0.6895, 0.3459, 0.3261], ["O", 0.9814, 0.5217, 0.9832], ["O", 0.7722, 0.9312, 0.4509], ["O", 0.0758, 0.3936, 0.458], ["O", 0.4276, 0.9452, 0.1867], ["O", 0.6347, 0.2347, 0.1533], ["O", 0.8984, 0.7322, 0.4256], ["O", 0.0279, 0.6524, 0.7804], ["O", 0.008, 0.8833, 0.4982], ["O", 0.8533, 0.153, 0.7399], ["O", 0.7362, 0.7367, 0.3018], ["O", 0.0306, 0.1765, 0.5107], ["Si", 0.7194, 0.864, 0.7283], ["O", 0.6016, 0.4579, 0.8716], ["Si", 0.7937, 0.654, 0.3866], ["Si", 0.046, 0.9934, 0.9587], ["Si", 0.684, 0.3509, 0.8676], ["O", 0.5724, 0.0661, 0.0708], ["O", 0.3589, 0.6263, 0.4764], ["Si", 0.3365, 0.0024, 0.2692], ["Si", 0.3249, 0.5917, 0.3538], ["O", 0.2602, 0.2944, 0.3854], ["O", 0.621, 0.2445, 0.9293], ["O", 0.1036, 0.3551, 0.2445], ["O", 0.3134, 0.3837, 0.7593], ["O", 0.4151, 0.5757, 0.8418], ["O", 0.3762, 0.8585, 0.5441], ["O", 0.0941, 0.7475, 0.3269], ["O", 0.4383, 0.2466, 0.0565], ["O", 0.2049, 0.0284, 0.5537], ["Al", 0.9994, 0.2849, 0.1791], ["Al", 0.3221, 0.1617, 0.0629], ["O", 0.7434, 0.7382, 0.6931], ["O", 0.5765, 0.0094, 0.4743], ["Si", 0.6733, 0.9861, 0.3871], ["O", 0.8828, 0.2995, 0.369], ["Al", 0.0459, 0.7356, 0.4603], ["O", 0.0486, 0.0371, 0.6738], ["Al", 0.0213, 0.7955, 0.8291], ["Al", 0.6489, 0.7772, 0.2011], ["Si", 0.0951, 0.2366, 0.946], ["Al", 0.9048, 0.4092, 0.0156], ["O", 0.4832, 0.2726, 0.3046], ["O", 0.7053, 0.3128, 0.7404], ["O", 0.3682, 0.0396, 0.0012], ["O", 0.0805, 0.7407, 0.955], ["O", 0.641, 0.9375, 0.261], ["Al", 0.9556, 0.2993, 0.4986], ["O", 0.3004, 0.7033, 0.2801], ["O", 0.0043, 0.2947, 0.0267], ["Si", 0.465, 0.9713, 0.057], ["Si", 0.5614, 0.2058, 0.0393], ["O", 0.3013, 0.7524, 0.9718]]}, "structure_after_r2scan": {"lattice_angstrom": [[12.344, 0.062, 0.07], [0.062, 11.744, 0.14], [0.07, 0.14, 12.172]], "sites_fractional": [["Al", 0.1222, 0.6828, 0.6645], ["Si", 0.737, 0.2021, 0.6762], ["O", 0.7958, 0.3785, 0.9337], ["Al", 0.1084, 0.9115, 0.5878], ["O", 0.7003, 0.1163, 0.3367], ["O", 0.1602, 0.9408, 0.9502], ["O", 0.827, 0.9274, 0.6986], ["Si", 0.1667, 0.3876, 0.344], ["Si", 0.1868, 0.8164, 0.0061], ["O", 0.9166, 0.9381, 0.2697], ["Si", 0.5671, 0.0161, 0.6194], ["O", 0.5495, 0.6821, 0.189], ["Al", 0.898, 0.8851, 0.3998], ["O", 0.6118, 0.8942, 0.6699], ["O", 0.407, 0.562, 0.0779], ["O", 0.3172, 0.13, 0.2125], ["Al", 0.0331, 0.4764, 0.5699], ["O", 0.2016, 0.2106, 0.0199], ["O", 0.7301, 0.6156, 0.5041], ["Si", 0.9186, 0.0317, 0.1727], ["O", 0.7986, 0.0652, 0.1297], ["O", 0.1011, 0.8299, 0.7114], ["O", 0.2399, 0.9211, 0.3021], ["O", 0.0457, 0.1249, 0.8989], ["O", 0.5708, 0.4499, 0.1711], ["Si", 0.5559, 0.5772, 0.8369], ["O", 0.1714, 0.7764, 0.5366], ["O", 0.2252, 0.559, 0.9002], ["Al", 0.3604, 0.2131, 0.3323], ["O", 0.9819, 0.1432, 0.208], ["O", 0.2182, 0.511, 0.3203], ["Al", 0.083, 0.59, 0.912], ["Al", 0.917, 0.0273, 0.7374], ["O", 0.3723, 0.0638, 0.3914], ["O", 0.1686, 0.8192, 0.1351], ["Al", 0.6881, 0.6373, 0.6329], ["O", 0.5977, 0.6778, 0.9148], ["O", 0.1254, 0.3239, 0.844], ["Si", 0.6311, 0.801, 0.9651], ["Si", 0.1203, 0.1313, 0.5942], ["O", 0.4276, 0.5305, 0.294], ["O", 0.8812, 0.3781, 0.1583], ["O", 0.4406, 0.0481, 0.6277], ["Al", 0.3537, 0.9933, 0.5322], ["O", 0.8411, 0.5386, 0.335], ["Al", 0.8245, 0.4086, 0.2855], ["O", 0.1835, 0.2255, 0.6618], ["Si", 0.1895, 0.3451, 0.7276], ["O", 0.694, 0.871, 0.8679], ["O", 0.1288, 0.4522, 0.6702], ["O", 0.7, 0.8012, 0.0757], ["O", 0.9247, 0.388, 0.5812], ["O", 0.7493, 0.2298, 0.5456], ["Si", 0.2003, 0.7946, 0.2609], ["O", 0.265, 0.649, 0.6812], ["Al", 0.6758, 0.0729, 0.1911], ["O", 0.6379, 0.1107, 0.68], ["O", 0.9683, 0.9325, 0.8566], ["O", 0.0396, 0.624, 0.5583], ["Al", 0.304, 0.5369, 0.773], ["Al", 0.3413, 0.621, 0.9691], ["Al", 0.7482, 0.2358, 0.4079], ["Si", 0.4889, 0.5641, 0.1792], ["O", 0.5803, 0.5868, 0.7066], ["Si", 0.5819, 0.3349, 0.2434], ["Al", 0.308, 0.7262, 0.5529], ["O", 0.5155, 0.8647, 0.9986], ["O", 0.9842, 0.9799, 0.0669], ["O", 0.6891, 0.3488, 0.3218], ["O", 0.9852, 0.5226, 0.983], ["O", 0.7768, 0.9341, 0.4515], ["O", 0.0767, 0.4049, 0.4436], ["O", 0.4295, 0.94, 0.1962], ["O", 0.6271, 0.2342, 0.1568], ["O", 0.9022, 0.7314, 0.4178], ["O", 0.0364, 0.6479, 0.784], ["O", 0.0084, 0.887, 0.4901], ["O", 0.847, 0.1539, 0.7312], ["O", 0.7257, 0.7309, 0.3157], ["O", 0.0472, 0.1799, 0.4975], ["Si", 0.7225, 0.8581, 0.737], ["O", 0.6015, 0.4561, 0.8823], ["Si", 0.7972, 0.651, 0.3934], ["Si", 0.04, 0.998, 0.9509], ["Si", 0.686, 0.3492, 0.8733], ["O", 0.5685, 0.0634, 0.0786], ["O", 0.3358, 0.6144, 0.4697], ["Si", 0.3391, 0.0024, 0.2735], ["Si", 0.3207, 0.5914, 0.3428], ["O", 0.259, 0.296, 0.3812], ["O", 0.627, 0.2402, 0.9375], ["O", 0.1014, 0.3463, 0.24], ["O", 0.3093, 0.3927, 0.7468], ["O", 0.4214, 0.5829, 0.848], ["O", 0.3752, 0.8502, 0.5335], ["O", 0.1011, 0.7433, 0.3266], ["O", 0.4371, 0.2483, 0.0512], ["O", 0.2084, 0.0269, 0.5575], ["Al", 0.9993, 0.2819, 0.1732], ["Al", 0.323, 0.1621, 0.0639], ["O", 0.7538, 0.7272, 0.7136], ["O", 0.5823, 0.0077, 0.4835], ["Si", 0.6744, 0.9861, 0.3928], ["O", 0.8769, 0.2924, 0.3689], ["Al", 0.0463, 0.7369, 0.4565], ["O", 0.0427, 0.0396, 0.6631], ["Al", 0.0265, 0.7946, 0.8271], ["Al", 0.651, 0.7801, 0.2093], ["Si", 0.1001, 0.2401, 0.9456], ["Al", 0.9051, 0.4097, 0.0124], ["O", 0.4841, 0.2767, 0.3092], ["O", 0.6995, 0.3132, 0.7464], ["O", 0.3679, 0.0336, 0.0108], ["O", 0.0863, 0.7422, 0.9535], ["O", 0.6406, 0.9368, 0.2688], ["Al", 0.9692, 0.3014, 0.4782], ["O", 0.3037, 0.7095, 0.2707], ["O", 0.0074, 0.2959, 0.0244], ["Si", 0.4654, 0.9667, 0.0664], ["Si", 0.5584, 0.2052, 0.043], ["O", 0.3005, 0.7618, 0.9746]]}, "run_times": ["r²SCAN and HSE06 on the channel's crystal in our DFT code (8 atoms): 8 s on 16 vCPUs (Intel Xeon).", "melt, quench and vibrations of the glass with PET-MAD, 6 runs (121 atoms): 1,973 to 2,787 s each on 4 vCPUs (AMD EPYC).", "r²SCAN relaxation of the glass in our DFT code, 6 runs (121 atoms): 88 to 274 s each on 16 vCPUs (AMD EPYC).", "levels of the glass in our DFT code, once with HSE06 and twice with dielectric-dependent PBE0, 6 runs (121 atoms): 221 to 248 s each on 16 vCPUs (AMD EPYC).", "melt and quench of the insulator on the channel with PET-MAD, 10 runs (290 atoms): 1,175 to 1,760 s each on 16 vCPUs (AMD EPYC).", "r²SCAN relaxation of the stack in our DFT code, 10 runs (386 atoms): 161 to 604 s each on 16 vCPUs (AMD EPYC, Intel Xeon)."]}